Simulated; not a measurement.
{"formula": "Cs2CuCl4", "space_group": "Pnma", "property": "sound speeds, the Debye temperature, and rough estimates of the thermal conductivity", "method": {"name": "Christoffel's equation for sound, starting from the crystal as relaxed in SCAN", "program": "VASP 6.6.1", "run_in": "SCAN", "by_quantity": ["Debye temperature, longitudinal speed of sound, transverse speed of sound: SCAN, from the elastic constants"], "in_general": "The elastic constants, from strained cells in the ground state's own method, give the speeds and the Debye temperature. Cahill's model gives the conductivity of a glass, and Slack's formula a rough one for the crystal, with no scattering calculated and the anharmonicity guessed from Poisson's ratio. In our test on 51 measured crystals, with r²SCAN's elastic constants, Slack's was typically off by a factor of 2.6, either way. The ground state's own program gives the stresses. Our own scripts fit the elastic constants to them, and apply the published formulas."}, "caution": "Some of these results are doubtful; see the notes after them.", "structure": {"cell": {"a": 9.773, "b": 7.571, "c": 12.321}, "sites": [["Cs", "4c", 0.0083, 0.25, 0.1718], ["Cs", "4c", 0.1328, 0.25, 0.6035], ["Cu", "4c", 0.2316, 0.25, 0.9182], ["Cl", "4c", 0.0068, 0.25, 0.8785], ["Cl", "4c", 0.3469, 0.25, 0.0757], ["Cl", "8d", 0.2073, 0.0143, 0.3572]], "relaxed_in": "SCAN", "starting_structure": "a measured one from the Crystallography Open Database"}, "values": {"longitudinal_sound_speed_of_a_polycrystal_in_km/s": 2.53, "shear_sound_speed_of_a_polycrystal_in_km/s": 1.25, "Debye_mean_of_the_sound_speeds_in_km/s": 1.38, "highest_sound_speed_in_any_direction_in_km/s": 2.79, "lowest_sound_speed_in_any_direction_in_km/s": 0.82, "acoustic_impedance_of_a_polycrystal_in_MRayl": 8.7, "Debye_temperature_from_the_elastic_constants_in_K": 129, "least_lattice_thermal_conductivity_at_300_K_by_Cahill's_model_in_W/(m_K)": 0.27, "lattice_thermal_conductivity_at_300_K_by_Slack's_formula_in_W/(m_K)": 0.1}, "notes_on_the_results": {"notes": ["Sound, from the elastic constants by VASP's SCAN: in a polycrystal 2.53 km/s lengthwise and 1.25 in shear, from a bulk modulus of 14.8 GPa, a shear modulus of 5.3 GPa and a density of 3.43 g/cm³. Its acoustic impedance is 8.7 MRayl.", "The three waves' speeds in km/s are 2.70, 1.38 and 1.16 along a; 2.71, 1.16 and 0.82 along b; 2.79, 1.38 and 0.82 along c. Over all directions they range from 0.82 to 2.79.", "Debye temperature: 129 K, from a mean speed of 1.38 km/s, which is over the single crystal's directions and weights the slowest waves most.", "Cahill's model gives 0.27 W/(m K) at 300 K for the conductivity that its lattice would have as a glass, which is roughly the least that it could have.", "Slack's formula gives 0.12 W/(m K) at 300 K, for 28 atoms in the primitive cell and a Grüneisen parameter of 2.04, which is only guessed from Poisson's ratio, 0.34. No scattering of phonons was calculated. That is under the value for a glass, so one of the two estimates has failed here."]}, "run_times": {"this_calculation": ["The learned potential PET-OMat, finite-difference Hessian to precondition DFT's relaxation, 7 runs (28 atoms): 12 to 13 s each on 4 vCPUs (AMD EPYC), summing to 90 s.", "VASP, SCAN relaxation in a fixed cell for the elastic constants, 7 runs (28 atoms, 24 k-points, spin-polarised): from 46 min (5 steps) to 2.3 h (11 steps) on 32 vCPUs, summing to 9.2 h.", "Together these used 294 vCPU-hours."]}}